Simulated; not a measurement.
{"formula": "Y4MgPdZn2", "space_group": "R-3m", "property": "plasma frequency and Fermi velocity", "method": {"name": "r²SCAN", "program": "The DFT code and BoltzTraP2 26.3.1", "known_error": "In our tests on 28 metals, its plasma frequencies missed the measured ones by 13% in the median and were mostly too high, most of all in the magnets Fe and FeSn, at 1.7 and 2.6 times the measured."}, "notes": ["BoltzTraP2 interpolated the bands from 826 irreducible k-points. The sums over the Fermi surface are at 300 K, without spin–orbit coupling. The plasma frequency is Drude's, unscreened. All electrons are taken to have one mean free path λ, which isn't calculated. Correlations that make electrons heavier are left out."], "values": {"plasma_frequency_eV": 3.3, "rms_fermi_velocity_1e5_m_per_s": 3.88, "resistivity_times_mean_free_path_1e-16_ohm_m2": 19.2, "lowest_plasma_frequency_eV": 3.1, "highest_plasma_frequency_eV": 3.4, "resistivity_times_mean_free_path_along_best_axis_1e-16_ohm_m2": 18.2, "resistivity_times_mean_free_path_along_worst_axis_1e-16_ohm_m2": 21.5}, "structure": {"cell": {"a": 5.093, "c": 24.924}, "sites": [["Y", "6c", 0, 0, 0.1306], ["Y", "6c", 0, 0, 0.3832], ["Mg", "3a", 0, 0, 0], ["Pd", "3b", 0, 0, 0.5], ["Zn", "6c", 0, 0, 0.2604]], "relaxed_in": "r²SCAN", "starting_structure": "a calculated one from the Alexandria database"}, "ground_state": {"method": "r²SCAN", "program": "dft", "energy_above_hull_meV_per_atom": 16, "magnetic_order": "none"}, "notes_on_the_results": {"notes": ["The plasma frequency is 3.40 eV in the ab plane and 3.10 along c, with a root mean square of 3.30. On their own k-mesh, these sums have 0.64 states per eV and atom at the Fermi level.", "The resistivity times λ is 18.2 × 10⁻¹⁶ Ω m² in the ab plane and 21.5 along c, with a harmonic mean of 19.2."]}, "run_times": {"this_property": ["r²SCAN single point with band energies (8 atoms, 256 k-points, bands at 58 k-points): 13 s on 4 vCPUs (AMD EPYC).", "r²SCAN single point with band energies, 6 runs (8 atoms, 256 k-points): from 8 s (bands at 132 k-points) to 19 s (bands at 826 k-points) on 16 vCPUs (AMD EPYC), summing to 78 s.", "BoltzTraP2, band interpolation and Boltzmann transport, 4 runs (8 atoms, 6 bands): from 4 s (58 irreducible k-points) to 9 s (826 irreducible k-points) on 4 vCPUs (AMD EPYC), summing to 23 s.", "Together these used 23 vCPU-minutes."]}}